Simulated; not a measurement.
{"material": "P4/nmm ThOSe(001) on P4₂/ncm AuBr(001)", "family": "junctions of semiconductors and insulators", "design": {"substrate": "AuBr", "film": "ThOSe", "fit": 1}, "method": "One abrupt interface between two stoichiometric slabs in vacuum, at 0 K, with the film strained to the substrate. Indices are on the axes of each space group's standard setting. Each crystal was relaxed beforehand in r²SCAN+rVV10 in VASP. The learned potential PET-MAD ranked its faces and endings, and with D3 chose the arrangement, and but for magnetic metals and some other magnets set the film's thinning and inner displacements and each slab's far face, which DFT holds as they are. r²SCAN+rVV10 in our DFT code (PAW, 480 eV, dipole correction) relaxed up to 6 Å on each side of the interface, and the same atoms of each slab alone, for up to three pairs of endings. The values are those of the pair with the highest work of separation less the cost of its two cuts, which is the potential's less what the bare slabs gain in DFT. Band edges are those of the unstrained bulk crystals in HSE06, plus any spin–orbit shift from r²SCAN in VASP, lined up by the atoms' potentials in each slab's middle, and followed to the interface along any field there.", "check_against_measurements": {"summary": "The valence offsets were compared with published measurements on 103 pairs, whatever face was measured, and the conduction offsets on 40, many of them derived from measured gaps. They were 0.91 and 0.93 eV off (root mean square). Half of the valence offsets were within 0.38 eV, but 19 missed by over 1 eV, and the worst by 3.9 eV. Sorted afterwards, those with a face that is said to be made neutral by a partly filled plane, or with a warning of a field, did no better than predicting no change, and those with a gap of over 6 eV were about 1.2 eV off. The work and the dipole are unchecked. About a fifth of the library was added after this comparison: most of its magnets, ordered alloys and semimetals, every crystal of over 24 atoms, and those with Pr, Nd or a noble gas.", "properties": {"valence offset": {"bar": "missed, with a mean error in a change of 0.92 eV, against a bar of 0.35 and 1.76 for predicting no change", "least_change_taken_as_resolved": "0.95 eV"}, "conduction offset": {"bar": "missed, with a mean error in a change of 0.70 eV, against a bar of 0.35 and 1.42 for predicting no change", "least_change_taken_as_resolved": "0.95 eV"}}}, "warnings": ["Nothing tests how far the two crystals would react in time, or whether this interface could be grown. Other faces, endings or oxygen contents can give very different values."], "caution": "Some of these results are doubtful; see the notes after them.", "substrate": {"formula": "AuBr", "space_group": "P4_2/ncm", "lattice_lengths_A": [4.184, 4.184, 12.564], "face": "(001)", "cells_in_the_ending": 1, "outer_planes_before_relaxing": "Br, Au₂ at 2.0 Å", "on_the_relaxed_bare_face": "each element's outermost atom lies at a depth of 0.0 Å for Br and 2.0 Å for Au", "hse06_gap_eV": 2.5, "r2scan_rvv10_gap_without_spin_orbit_coupling_eV": 1.82, "spin_orbit_coupling_included": true, "bare_ionisation_energy_eV": 5.8, "bare_electron_affinity_eV": 3.3}, "film": {"formula": "ThOSe", "space_group": "P4/nmm", "lattice_lengths_A": [4.03, 4.03, 7.042], "face": "(001)", "cells_in_the_ending": 1, "outer_planes_before_relaxing": "Se, Th at 1.2 Å, O₂ at 2.5 Å", "on_the_relaxed_bare_face": "each element's outermost atom lies at a depth of 0.0 Å for Se, 1.3 Å for Th and 2.5 Å for O", "note": "The lattice lengths are the unstrained crystal's, and the bare levels the strained film's.", "hse06_gap_eV": 1.31, "r2scan_rvv10_gap_without_spin_orbit_coupling_eV": 1.17, "spin_orbit_coupling_included": true, "bare_ionisation_energy_eV": 6.35, "bare_electron_affinity_eV": 5.04}, "fit": "1 cell of ThOSe(001) on 1 of AuBr(001), with [010] along [100], in 17.5 Å² and 36 atoms; the film is strained by +3.8% and +3.8% in the plane and −3.8% along its normal", "values": {"valence_offset_eV": 0.39, "conduction_offset_eV": -0.8, "work_of_separation_J_per_m2": 0.33, "shortest_distance_across_A": 3.61, "interface_dipole_eV": 0.94, "alignment": "straddling (type I), with the lower conduction edge in ThOSe and the higher valence edge in ThOSe"}, "standard_errors": {}, "definitions": {"valence_offset_eV": "The film's valence edge less the substrate's.", "conduction_offset_eV": "The film's conduction edge less the substrate's.", "work_of_separation_J_per_m2": "The energy to part the interface into two relaxed slabs, with the film still strained.", "shortest_distance_across_A": "The shortest distance between an atom of the substrate and one of the film.", "interface_dipole_eV": "How far joining raises the film's levels against the substrate's, from where a common vacuum level puts them."}, "search": ["the learned potential PET-MAD, with D3's dispersion, relaxed 32 placings, and has a work of separation of 0.38 J/m² for this one", "AuBr ends, before relaxing and in one cell of its face, in Br, Au₂ at 2.0 Å", "ThOSe ends, before relaxing and in one cell of its face, in Se, Th at 1.2 Å, O₂ at 2.5 Å"], "other_endings": [], "bonding": "shortest distance across 3.61 Å (Th–Br, the film's atom first); contacts within 1.17 times their covalent radii and 0.7 Å of both atoms' shortest: Th–Br 5.7 per nm² at 3.61 Å", "structure": {"cell_A": [[4.184, 0.0, 0.0], [0.0, 4.184, 0.0], [0.0, 0.0, 57.6]], "symbols": "Br Au Au Br Br Au Au Br Br Au Au Br Se Th O O Th Se Se Th O O Th Se Se Th O O Th Se Se Th O O Th Se", "substrate_atoms": 12, "positions_from_the_learned_potential_A": [[0.0, 2.09, 6.84], [1.05, 1.04, 8.83], [3.14, 3.13, 8.84], [2.09, 4.18, 10.82], [0.0, 2.09, 13.12], [3.14, 1.05, 15.11], [1.05, 3.14, 15.11], [2.09, 0.0, 17.09], [0.0, 2.08, 19.38], [1.03, 1.04, 21.38], [3.15, 3.1, 21.38], [2.08, 4.15, 23.37], [2.09, 4.15, 50.76], [4.18, 2.06, 49.53], [2.1, 2.06, 48.33], [0.0, 4.15, 48.33], [2.09, 4.15, 47.09], [0.0, 2.06, 45.94], [2.09, 4.15, 44.03], [0.0, 2.06, 42.85], [2.09, 2.06, 41.6], [0.0, 4.15, 41.6], [2.1, 4.15, 40.34], [0.0, 2.06, 39.16], [2.09, 4.15, 37.25], [0.0, 2.06, 36.08], [2.09, 2.06, 34.82], [0.0, 4.15, 34.82], [2.1, 4.15, 33.56], [0.0, 2.06, 32.39], [2.09, 4.15, 30.48], [0.0, 2.06, 29.29], [2.1, 2.05, 28.08], [0.0, 4.15, 28.09], [2.09, 4.15, 26.85], [4.18, 2.06, 25.7]], "relaxed_positions_A": [[0.0, 2.09, 6.84], [1.05, 1.04, 8.83], [3.14, 3.13, 8.84], [2.09, 4.18, 10.82], [0.0, 2.09, 13.12], [3.14, 1.05, 15.11], [1.05, 3.14, 15.11], [2.09, 0.0, 17.09], [0.0, 2.08, 19.34], [1.03, 1.05, 21.33], [3.15, 3.11, 21.34], [2.08, 4.16, 23.3], [2.08, 4.16, 50.82], [4.18, 2.06, 49.59], [2.09, 2.06, 48.39], [0.0, 4.15, 48.39], [2.09, 4.15, 47.15], [0.0, 2.06, 46.0], [2.09, 4.15, 44.09], [0.0, 2.06, 42.91], [2.09, 2.06, 41.65], [0.0, 4.15, 41.66], [2.09, 4.15, 40.4], [0.0, 2.06, 39.22], [2.09, 4.15, 37.31], [0.0, 2.06, 36.13], [2.09, 2.06, 34.88], [0.0, 4.15, 34.88], [2.09, 4.15, 33.62], [0.0, 2.06, 32.45], [2.09, 4.15, 30.54], [-0.0, 2.06, 29.38], [2.09, 2.06, 28.14], [0.0, 4.15, 28.14], [2.09, 4.15, 26.91], [4.18, 2.06, 25.68]], "largest_force_eV_per_A": 0.012}, "notes_on_the_results": {"warnings": ["In the slab of ThOSe, the elements' potentials have shifted from the bulk's by amounts that differ by 0.33 eV, and their mean places its edges.", "The calculated cell of AuBr differs in shape from its measured one by over 5%, so the fit and the strains may not be the real crystal's."]}, "run_times": ["structure search with the learned potential PET-MAD and D3 (36 atoms): 84 s on 16 vCPUs (AMD EPYC).", "r²SCAN+rVV10 potentials and edges of a bulk crystal in our DFT code, 2 runs (6 to 8 atoms): 5 to 6 s each on 16 vCPUs (AMD EPYC).", "HSE06 band edges of a bulk crystal in our DFT code, 2 runs (6 to 8 atoms): 9 s each on 16 vCPUs (AMD EPYC).", "r²SCAN+rVV10 relaxation of a slab in our DFT code, 3 runs (12 to 36 atoms): 30 to 113 s each on 16 vCPUs (Intel Xeon).", "r²SCAN+rVV10 single point of a slab in our DFT code, 3 runs (12 to 36 atoms): 9 to 87 s each on 16 vCPUs (AMD EPYC, Intel Xeon)."]}